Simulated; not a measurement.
{"material": "YIr4B4", "space_group": "P4_2/n (86)", "method": "Plane-wave PAW DFT in our DFT code, on a perfect, fully ordered crystal, which may really be disordered, or stable only at another pressure or temperature. The main method, r²SCAN, relaxed it at 0 K within its space group, and searched its primitive cell for a lower electronic or magnetic state. Its Fermi surface is in r²SCAN, PBEsol, LAK (the meta-GGA of Lebeda, Aschebrock and Kümmel), HSE06 and r²SCAN with spin–orbit coupling, all from that structure and any moments, with no further search. Spin–orbit coupling is left out unless it's named. The interpolated bands were cut into sheets at a row of energies, for a thermal mean at 295 K, and Chambers's formula was summed over the electrons' semiclassical orbits on them, without magnetic breakdown. Except in any section on phonons, the scattering isn't calculated. Every state is assumed to have either the same mean free path λ or the same relaxation time, whose size then cancels from the weak-field Hall coefficient.", "definitions": "The Hall tensor R is that of E = (R B) × J, and is negative for electrons. Its mean is a third of its trace. The Hall density is 1/|eR|, from that mean, and counts the carriers only for a single round pocket. ρλ is the resistivity times an equal path, and its mean is that of the mean conductivity. The Hall mobility is the size of the mean R over the mean resistivity, so in an anisotropic metal it mixes directions. It's left out where the anisotropy is extreme, or puts it above the mobility for every choice of axes. The ballistic conductance is per area of the named plane. x lies along a, y in the plane of a and b, and z at right angles to both.", "tests": "Our tests, as shares of a Hall tensor's largest component (or of 0.5e-10 m³/C, if that is more), for assumed scattering: in the main method, finer meshes and sheets moved about 4,000 metals' tensors at 0 K by a median 0.3%, about one in 100 by over 10%, and the worst by 56%. Our own sum over the triangles stands in for the orbits where the usual sheets failed, where ρλ differs over tenfold between directions, or where the tensors at 0 and 295 K lie very far apart. In PBEsol, VASP with BoltzTraP2 repeated 131 cells of up to 8 atoms within a median 2.5% for equal paths and 5% for equal times, though a tenth were over about 20% off, and the worst 73%. The finer settings moved the mean transverse magnetoresistance at 100 T nm by a median 0.3% of itself and up to 20%, where it's over 0.001%. HSE06's k-mesh is twice as coarse as the others', and neither it nor the phonons' meshes were tested.", "lab_check": "Our Hall coefficients missed their lab check, which was fixed beforehand for equal paths. In 15 nonmagnetic compounds at room temperature, two of them silicides and none an aluminide, the main method's differed from the measured ones by a median 59%, with one sign wrong, and 5 of 14 elements' signs were wrong too. For equal times the compounds' differed by 57%, with no sign wrong. With the phonons' own scattering they differed by 39%, with no sign wrong, in the 14 that gave a value. Most of the measurements are of films or were read off figures, and three doubtful ones were left out. Other studies of three of our worst misses, which we looked for only afterwards, differ from those used by up to tenfold and lie nearer to ours, so these figures may overstate our errors up to twofold.", "doubts": ["Some of these results are doubtful; see the notes after them."], "with_the_phonons'_scattering": "Its phonons weren't calculated, so its stability is unchecked too.", "Hall_coefficient_at_295_K_for_assumed_scattering_1e-10_m3_C": {"r²SCAN": {"equal_mean_free_paths": {"field along a": 5.55, "field along c": 0.465, "mean": 3.86}, "equal_relaxation_times": {"field along a": 5.42, "field along c": 3.68, "mean": 4.84}}, "PBEsol": {"equal_mean_free_paths": {"field along a": 4.11, "field along c": -4.06, "mean": 1.39}, "equal_relaxation_times": {"field along a": 4.13, "field along c": 0.804, "mean": 3.02}}, "LAK": {"equal_mean_free_paths": {"field along a": 6.07, "field along c": -5.65, "mean": 2.17}, "equal_relaxation_times": {"field along a": 6.03, "field along c": -5.59, "mean": 2.15}}, "HSE06": {"equal_mean_free_paths": {"field along a": 8.87, "field along c": 36.4, "mean": 18.0}, "equal_relaxation_times": {"field along a": 7.04, "field along c": 27.6, "mean": 13.9}}, "r²SCAN with spin–orbit coupling": {"equal_mean_free_paths": {"field along a": 4.81, "field along c": 10.1, "mean": 6.58}, "equal_relaxation_times": {"field along a": 4.02, "field along c": 9.33, "mean": 5.79}}}, "its_mean_for_equal_paths": {"sign": "All 5 methods with a value have it positive, though they share that assumption.", "range_across_methods_1e-10_m3_C": 16.6, "as_percent_of_their_mean_size": 260.0}, "from_that_mean": {"r²SCAN": {"sign": "as of holes", "Hall_density_1e22_per_cm3": 1.62, "Hall_density_per_atom": 0.206, "Hall_mobility_for_each_nm_of_path_cm2_V_s": 1.29}, "PBEsol": {"sign": "as of holes", "Hall_density_1e22_per_cm3": 4.5, "Hall_density_per_atom": 0.573, "Hall_mobility_for_each_nm_of_path_cm2_V_s": 0.484}, "LAK": {"sign": "as of holes", "Hall_density_1e22_per_cm3": 2.88, "Hall_density_per_atom": 0.367, "Hall_mobility_for_each_nm_of_path_cm2_V_s": 0.712}, "HSE06": {"sign": "as of holes", "Hall_density_1e22_per_cm3": 0.346, "Hall_density_per_atom": 0.044, "Hall_mobility_for_each_nm_of_path_cm2_V_s": 5.52}, "r²SCAN with spin–orbit coupling": {"sign": "as of holes", "Hall_density_1e22_per_cm3": 0.948, "Hall_density_per_atom": 0.121, "Hall_mobility_for_each_nm_of_path_cm2_V_s": 2.01}}, "by_band_in_r²SCAN_for_equal_paths": {"about": "The bands near the Fermi level, upwards in energy, but for those with next to no part. Two that a screw axis sticks together on a face of the zone count as one.", "bands": [{"percent_of_the_conductivity": 0.6, "part_of_the_mean_Hall_coefficient_1e-10_m3_C": 1.03}, {"percent_of_the_conductivity": 61.9, "part_of_the_mean_Hall_coefficient_1e-10_m3_C": 2.18}, {"percent_of_the_conductivity": 37.5, "part_of_the_mean_Hall_coefficient_1e-10_m3_C": 0.673}, {"percent_of_the_conductivity": 0.0, "part_of_the_mean_Hall_coefficient_1e-10_m3_C": -0.029}]}, "magnetoresistance": {"about": "The rise of the resistivity in a field, in % and to no finer than 0.001, for equal paths. It depends only on the field times the path. A mean is over fields and currents along x, y and z. These values have no lab check.", "transverse_mean": {"r²SCAN": {"100 T nm": 2.5, "1000 T nm": 59.0}, "PBEsol": {"100 T nm": 2.3, "1000 T nm": 57.0}, "LAK": {"100 T nm": 2.6, "1000 T nm": 59.0}, "HSE06": {"100 T nm": 2.3, "1000 T nm": 58.0}, "r²SCAN with spin–orbit coupling": {"100 T nm": 1.8, "1000 T nm": 53.0}}, "longitudinal_mean": {"r²SCAN": {"100 T nm": 1.1, "1000 T nm": 29.0}, "PBEsol": {"100 T nm": 1.0, "1000 T nm": 26.0}, "LAK": {"100 T nm": 1.2, "1000 T nm": 32.0}, "HSE06": {"100 T nm": 1.2, "1000 T nm": 32.0}, "r²SCAN with spin–orbit coupling": {"100 T nm": 0.86, "1000 T nm": 30.0}}, "in_r²SCAN_at_100_T_nm": {"field along x": {"current along x": 1.6, "current along y": 2.8, "current along z": 1.9}, "field along y": {"current along x": 2.8, "current along y": 1.6, "current along z": 1.9}, "field along z": {"current along x": 2.9, "current along y": 2.9, "current along z": 0.31}}}, "Fermi_surface": {"r²SCAN": {"rho_lambda_1e-16_ohm_m2": {"along a": 52.7, "along c": 16.0, "mean": 29.8}, "mean_speed_1e5_m_s": 3.72, "ballistic_conductance_1e15_S_m2": {"(001)": 0.372, "(100)": 0.172, "(110)": 0.176, "(101)": 0.342, "(111)": 0.319}}, "PBEsol": {"rho_lambda_1e-16_ohm_m2": {"along a": 46.2, "along c": 16.2, "mean": 28.6}, "mean_speed_1e5_m_s": 3.47, "ballistic_conductance_1e15_S_m2": {"(001)": 0.371, "(100)": 0.189, "(110)": 0.193, "(101)": 0.345, "(111)": 0.324}}, "LAK": {"rho_lambda_1e-16_ohm_m2": {"along a": 57.1, "along c": 15.7, "mean": 30.4}, "mean_speed_1e5_m_s": 3.81, "ballistic_conductance_1e15_S_m2": {"(001)": 0.376, "(100)": 0.163, "(110)": 0.168, "(101)": 0.342, "(111)": 0.317}}, "HSE06": {"rho_lambda_1e-16_ohm_m2": {"along a": 70.2, "along c": 15.8, "mean": 32.7}, "mean_speed_1e5_m_s": 4.59, "ballistic_conductance_1e15_S_m2": {"(001)": 0.364, "(100)": 0.142, "(110)": 0.146, "(101)": 0.331, "(111)": 0.306}}, "r²SCAN with spin–orbit coupling": {"rho_lambda_1e-16_ohm_m2": {"along a": 60.1, "along c": 17.1, "mean": 32.7}, "mean_speed_1e5_m_s": 3.32, "ballistic_conductance_1e15_S_m2": {"(001)": 0.344, "(100)": 0.155, "(110)": 0.158, "(101)": 0.317, "(111)": 0.294}}}, "at_0_K": {"Hall_coefficient_1e-10_m3_C": {"r²SCAN": {"equal_mean_free_paths": {"field along a": 6.11, "field along c": 5.04, "mean": 5.75}, "equal_relaxation_times": {"field along a": 6.01, "field along c": 10.3, "mean": 7.42}}}, "largest_change_of_a_component_with_finer_meshes_and_sheets_in_r²SCAN": {"equal_mean_free_paths": {"1e-10_m3_C": 0.023, "percent_of_the_largest_component": 0.4}, "equal_relaxation_times": {"1e-10_m3_C": 0.037, "percent_of_the_largest_component": 0.4}}}, "copper_calculated_likewise": {"Hall_coefficient_at_295_K_1e-10_m3_C": {"with_the_phonons'_scattering": {"r²SCAN": -0.399, "PBEsol": -0.389, "RPBE": -0.477}, "equal_mean_free_paths": {"r²SCAN": -0.357, "PBEsol": -0.358, "LAK": -0.35, "HSE06": -0.375}, "equal_relaxation_times": {"r²SCAN": -0.452, "PBEsol": -0.453, "LAK": -0.444, "HSE06": -0.472}}, "transverse_magnetoresistance_at_100_T_nm_percent": {"r²SCAN": 0.027, "PBEsol": 0.027, "LAK": 0.027, "HSE06": 0.028}}, "structure_in_r²SCAN": {"conventional_cell": {"lengths_A": [7.6053, 7.6053, 3.9598], "angles_deg": [90.0, 90.0, 90.0]}, "primitive_vectors_A": [[7.6053, 0.0, 0.0], [0.0, 7.6053, 0.0], [0.0, 0.0, 3.9598]], "fractional_sites": [["Y", 0.0, 0.0, 0.0], ["Y", 0.5, 0.5, 0.5], ["Ir", 0.8394, 0.3909, 0.8879], ["Ir", 0.1606, 0.6091, 0.8879], ["Ir", 0.1091, 0.3394, 0.3879], ["Ir", 0.8909, 0.6606, 0.3879], ["Ir", 0.6606, 0.1091, 0.6121], ["Ir", 0.3394, 0.8909, 0.6121], ["Ir", 0.3909, 0.1606, 0.1121], ["Ir", 0.6091, 0.8394, 0.1121], ["B", 0.7773, 0.6572, 0.8897], ["B", 0.2227, 0.3428, 0.8897], ["B", 0.8428, 0.2773, 0.3897], ["B", 0.1572, 0.7227, 0.3897], ["B", 0.7227, 0.8428, 0.6103], ["B", 0.2773, 0.1572, 0.6103], ["B", 0.6572, 0.2227, 0.1103], ["B", 0.3428, 0.7773, 0.1103]]}, "notes_on_the_results": {"doubts": ["In HSE06 the program warned of a possible lower state, with a gap or unpaired spins, though true metals can get that warning too. None was searched for.", "In r²SCAN its ρλ differs 3.3-fold between directions, so a polycrystal's Hall coefficient can lie far from this mean."]}, "run_times": ["r²SCAN relaxation of the crystal, with a search for lower electronic states, in our DFT code (18 atoms): 706 s on 32 vCPUs (Intel Xeon).", "r²SCAN Fermi sheets at 295 K, with their orbits in a magnetic field, in our DFT code (18 atoms): 381 s on 16 vCPUs (AMD EPYC).", "r²SCAN Fermi sheets at 0 K, with their orbits in a magnetic field, in our DFT code, 2 runs (18 atoms): 70 to 156 s each on 16 vCPUs (AMD EPYC 9755, Intel Xeon).", "PBEsol Fermi sheets at 295 K, with their orbits in a magnetic field, in our DFT code (18 atoms): 423 s on 16 vCPUs (Intel Xeon).", "LAK Fermi sheets at 295 K, with their orbits in a magnetic field, in our DFT code (18 atoms): 514 s on 16 vCPUs (Intel Xeon).", "HSE06 Fermi sheets at 295 K, with their orbits in a magnetic field, in our DFT code (18 atoms): 526 s on 16 vCPUs (Intel Xeon).", "r²SCAN with spin–orbit coupling Fermi sheets at 295 K, with their orbits in a magnetic field, in our DFT code (18 atoms): 260 s on 16 vCPUs (AMD EPYC)."]}